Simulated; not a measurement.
{"material": "Cmc2₁ SrBi₂Ta₂O₉(110) on Fdd2 PdF₄(110)", "family": "junctions of semiconductors and insulators", "design": {"substrate": "PdF4", "film": "SrBi2Ta2O9", "fit": 1}, "method": "One abrupt interface between two stoichiometric slabs in vacuum, at 0 K, with the film strained to the substrate. Indices are on the axes of each space group's standard setting. Each crystal was relaxed beforehand in r²SCAN+rVV10 in VASP. The learned potential PET-MAD ranked its faces and endings, and with D3 chose the arrangement, and but for magnetic metals and some other magnets set the film's thinning and inner displacements and each slab's far face, which DFT holds as they are. r²SCAN+rVV10 in our DFT code (PAW, 480 eV, dipole correction) relaxed up to 6 Å on each side of the interface, and the same atoms of each slab alone, for up to three pairs of endings. The values are those of the pair with the highest work of separation less the cost of its two cuts, which is the potential's less what the bare slabs gain in DFT. That pair's bare film is then compared, by its shape, with a table, made once beforehand, of the substrates that this library's calculations relaxed for the same cut of its face. Here the most like of them lies clearly above the lowest in a cell that tiles this one, of those with no more paired anions. So the film is also started from that lowest slab, strained to fit, and relaxed and run in the same way as the search's. It ends 0.09 J/m² lower, so the work of separation, the film's bare levels and the dipole are that film's. The field that carries the film's band edges to the interface in the joined cell is still fitted with the search's own film. Band edges are those of the unstrained bulk crystals in HSE06, plus any spin–orbit shift, lined up by the atoms' potentials in each slab's middle, and followed to the interface along any field there. The spin–orbit shifts of SrBi₂Ta₂O₉ are HSE06's own, on that build. They're how far the whole zone's edges move, against the mean potential, when the coupling is turned on. The spin–orbit shifts of PdF₄ are from r²SCAN in VASP.", "check_against_measurements": {"summary": "The valence offsets were compared with published measurements on 103 pairs, whatever face was measured, and the conduction offsets on 40, many of them derived from measured gaps. They were 0.91 and 0.93 eV off (root mean square). Half of the valence offsets were within 0.38 eV, but 19 missed by over 1 eV, and the worst by 3.9 eV. Sorted afterwards, those with a face that is said to be made neutral by a partly filled plane, or with a warning of a field, did no better than predicting no change, and those with a gap of over 6 eV were about 1.2 eV off. The work and the dipole are unchecked. About a fifth of the library was added after this comparison: most of its magnets, ordered alloys and semimetals, every crystal of over 24 atoms, and those with Pr, Nd or a noble gas.", "properties": {"valence offset": {"bar": "missed, with a mean error in a change of 0.92 eV, against a bar of 0.35 and 1.76 for predicting no change", "least_change_taken_as_resolved": "0.95 eV"}, "conduction offset": {"bar": "missed, with a mean error in a change of 0.70 eV, against a bar of 0.35 and 1.42 for predicting no change", "least_change_taken_as_resolved": "0.95 eV"}}}, "known_limit": "Our DFT code often warns that a k-mesh, which is shifted off Γ, lacks the crystal's symmetry. For 107 bulk crystals with that warning, the HSE06 gaps were within 0.1 eV of VASP's. Its effect on the slabs is untested.", "warnings": ["Only those faces of SrBi₂Ta₂O₉ that have small cells were tried, so it may have one of lower energy.", "Nothing tests how far the two crystals would react in time, or whether this interface could be grown. Other faces, endings or oxygen contents can give very different values."], "caution": "Some of these results are doubtful; see the notes after them.", "substrate": {"formula": "PdF4", "space_group": "Fdd2", "lattice_lengths_A": [9.1, 9.437, 5.586], "face": "(110)", "cells_in_the_ending": 1, "outer_planes_before_relaxing": "F, F at 0.6 Å, Pd₂F₂ at 1.8 Å, F₂ at 2.1 Å (the cut goes through a plane of F₂, and leaves it partly filled, with F)", "on_the_relaxed_bare_face": "each element's outermost atom lies at a depth of 0.0 Å for F and 1.8 Å for Pd", "hse06_gap_eV": 2.95, "r2scan_rvv10_gap_without_spin_orbit_coupling_eV": 1.27, "spin_orbit_coupling_included": true, "bare_ionisation_energy_eV": 10.72, "bare_electron_affinity_eV": 7.77}, "film": {"formula": "SrBi2Ta2O9", "space_group": "Cmc2_1", "lattice_lengths_A": [24.755, 5.533, 5.518], "face": "(110)", "cells_in_the_ending": 1, "outer_planes_before_relaxing": "O, BiO at 1.0 Å, TaO₂ at 1.5 Å, SrO₂ at 1.9 Å (the cut goes through a plane of BiO₃, and leaves it partly filled, with O)", "on_the_relaxed_bare_face": "each element's outermost atom lies at a depth of 0.0 Å for O, 0.6 Å for Bi, 1.1 Å for Ta and 1.1 Å for Sr", "note": "The lattice lengths are the unstrained crystal's, and the bare levels the strained film's.", "hse06_gap_eV": 3.74, "r2scan_rvv10_gap_without_spin_orbit_coupling_eV": 2.9, "spin_orbit_coupling_included": true, "bare_ionisation_energy_eV": 7.65, "bare_electron_affinity_eV": 3.9}, "fit": "1 cell of SrBi₂Ta₂O₉(110) on 2 of PdF₄(110), with [001] along [001], in 73.2 Å² and 252 atoms; the film is strained by +3.4% and +1.2% in the plane and −1.1% along its normal", "values": {"valence_offset_eV": 0.65, "conduction_offset_eV": 1.45, "work_of_separation_J_per_m2": 1.34, "shortest_distance_across_A": 1.9, "interface_dipole_eV": -2.42, "alignment": "staggered (type II), with the lower conduction edge in PdF₄ and the higher valence edge in SrBi₂Ta₂O₉"}, "standard_errors": {"valence_offset_eV": 0.31, "conduction_offset_eV": 0.31, "work_of_separation_J_per_m2": 0.05, "shortest_distance_across_A": 0.06, "interface_dipole_eV": 0.13}, "definitions": {"valence_offset_eV": "The film's valence edge less the substrate's.", "conduction_offset_eV": "The film's conduction edge less the substrate's.", "work_of_separation_J_per_m2": "The energy to part the interface into two relaxed slabs, with the film still strained.", "shortest_distance_across_A": "The shortest distance between an atom of the substrate and one of the film.", "interface_dipole_eV": "How far joining raises the film's levels against the substrate's, from where a common vacuum level puts them.", "standard_errors": "Rough allowances for tied endings or joined cells, a field in a slab, charge in r²SCAN's bands or a semimetal's gap on the k-mesh. They aren't statistical, and leave out the method's own error."}, "search": ["the learned potential PET-MAD, with D3's dispersion, relaxed 96 placings of 3 pairs of endings, and has a work of separation of 1.66 J/m² for this one, against its own bare slabs", "PdF₄ ends, before relaxing and in one cell of its face, in F, F at 0.6 Å, Pd₂F₂ at 1.8 Å, F₂ at 2.1 Å (the cut goes through a plane of F₂, and leaves it partly filled, with F)", "SrBi₂Ta₂O₉ ends, before relaxing and in one cell of its face, in O, BiO at 1.0 Å, TaO₂ at 1.5 Å, SrO₂ at 1.9 Å (the cut goes through a plane of BiO₃, and leaves it partly filled, with O)"], "other_endings": ["with SrBi₂Ta₂O₉ ending in BiO, O at 0.4 Å, O at 0.7 Å, Ta at 1.2 Å (the cut goes through a plane of BiO₃, and leaves it partly filled, with BiO), the search's own cells rank 0.02 J/m² behind in the same DFT, and that pair was taken no further", "with SrBi₂Ta₂O₉ ending in O, BiO at 0.8 Å, TaO₂ at 1.3 Å, SrO₂ at 1.7 Å (the cut goes through a plane of BiO₂, and leaves it partly filled, with O), the search's own cells rank 0.05 J/m² behind in the same DFT, and that pair was taken no further", "another pair of endings ties with the first, in this ranking or in the potential's alone, so its values could have come first"], "bonding": "shortest distance across 1.90 Å (O–Pd, the film's atom first); contacts within 1.17 times their covalent radii and 0.7 Å of both atoms' shortest: O–Pd 2.7 per nm² at 1.90–2.02 Å, Ta–F 2.7 per nm² at 2.01–2.17 Å, Sr–F 4.1 per nm² at 2.46–2.57 Å", "structure": {"cell_A": [[5.586, 0.0, 0.0], [0.0, 13.11, 0.0], [0.0, 0.0, 60.48]], "symbols": "F F F F Pd Pd F F F F F F F F Pd Pd F F F F F F F F Pd Pd F F F F F F F F Pd Pd F F F F F F F F Pd Pd F F F F F F F F Pd Pd F F F F F F F F Pd Pd F F F F F F F F Pd Pd F F F F F F F F Pd Pd F F F F F F F F Pd Pd F F F F F F F F Pd Pd F F F F F F F F Pd Pd F F F F F F F F Pd Pd F F F F F F F F Pd Pd F F F F O O Bi O Ta O O Sr O Ta O O O Bi Bi O O O Ta O Sr O O Ta O O Bi O O Bi O O Ta O O Sr O Ta O O O Bi Bi O O O Ta O Sr O O Ta O O Bi O O Bi O O Ta O O Sr O Ta O O O Bi Bi O O O Ta O Sr O O Ta O O Bi O O Bi O O Ta O O Sr O Ta O O O Bi Bi O O O Ta O Sr O O Ta O Bi O O", "substrate_atoms": 140, "positions_from_the_learned_potential_A": [[5.56, 5.59, 7.6], [0.2, 2.62, 8.03], [4.19, 0.56, 9.25], [1.39, 0.6, 9.3], [5.47, 5.81, 9.43], [1.31, 2.52, 9.49], [1.38, 4.46, 9.63], [4.21, 4.48, 9.59], [0.03, 2.36, 10.81], [2.75, 2.42, 10.87], [5.54, 6.06, 11.42], [2.83, 6.07, 11.46], [1.42, 3.99, 12.6], [4.18, 4.02, 12.6], [2.7, 2.67, 12.8], [4.1, 5.95, 12.79], [4.19, 1.32, 12.96], [1.43, 1.35, 12.99], [2.84, 5.82, 14.14], [0.0, 5.83, 14.15], [2.79, 2.93, 14.72], [0.05, 2.94, 14.73], [4.24, 0.86, 15.89], [1.4, 0.87, 15.89], [5.5, 6.08, 16.07], [1.31, 2.8, 16.07], [1.4, 4.73, 16.25], [4.24, 4.74, 16.26], [0.05, 2.66, 17.41], [2.79, 2.67, 17.42], [0.0, 6.32, 18.0], [2.84, 6.33, 18.0], [1.44, 4.26, 19.16], [4.19, 4.26, 19.17], [2.71, 2.92, 19.35], [4.11, 6.2, 19.35], [4.19, 1.57, 19.52], [1.44, 1.58, 19.53], [2.84, 6.06, 20.69], [0.0, 6.07, 20.7], [2.79, 3.17, 21.27], [0.05, 3.18, 21.28], [4.24, 1.1, 22.44], [1.4, 1.11, 22.45], [5.5, 6.32, 22.62], [1.31, 3.04, 22.62], [1.4, 4.97, 22.8], [4.24, 4.98, 22.81], [0.05, 2.9, 23.96], [2.79, 2.91, 23.97], [0.0, 0.01, 24.55], [2.84, 0.02, 24.55], [1.5, 4.52, 25.65], [4.2, 4.52, 25.72], [2.72, 3.17, 25.9], [4.11, 6.45, 25.9], [4.17, 1.77, 26.09], [1.42, 1.86, 26.03], [2.85, 6.32, 27.24], [0.03, 6.41, 27.25], [2.75, 3.39, 27.87], [0.11, 3.79, 27.7], [4.02, 1.29, 28.7], [1.11, 1.35, 28.5], [5.36, 0.08, 29.11], [1.2, 3.21, 29.11], [1.31, 5.11, 29.63], [4.12, 5.41, 29.38], [5.28, 3.12, 30.24], [5.21, 0.83, 30.93], [5.56, 12.15, 7.6], [0.2, 9.18, 8.03], [4.19, 7.11, 9.25], [1.39, 7.15, 9.3], [5.47, 12.36, 9.43], [1.31, 9.08, 9.49], [1.38, 11.01, 9.63], [4.21, 11.03, 9.59], [0.03, 8.91, 10.81], [2.75, 8.97, 10.87], [5.54, 12.61, 11.42], [2.83, 12.63, 11.46], [1.42, 10.54, 12.6], [4.18, 10.57, 12.6], [2.7, 9.22, 12.8], [4.1, 12.5, 12.79], [4.19, 7.88, 12.96], [1.43, 7.9, 12.99], [2.84, 12.38, 14.14], [0.0, 12.39, 14.15], [2.79, 9.48, 14.72], [0.05, 9.49, 14.73], [4.24, 7.41, 15.89], [1.4, 7.42, 15.89], [5.5, 12.63, 16.07], [1.31, 9.36, 16.07], [1.4, 11.29, 16.25], [4.24, 11.3, 16.26], [0.05, 9.22, 17.41], [2.79, 9.23, 17.42], [0.0, 12.88, 18.0], [2.84, 12.89, 18.0], [1.44, 10.81, 19.16], [4.19, 10.82, 19.17], [2.71, 9.47, 19.35], [4.11, 12.75, 19.35], [4.19, 8.13, 19.52], [1.44, 8.14, 19.53], [2.84, 12.61, 20.69], [0.0, 12.62, 20.7], [2.79, 9.72, 21.27], [0.05, 9.73, 21.28], [4.24, 7.65, 22.44], [1.4, 7.66, 22.45], [5.5, 12.87, 22.62], [1.31, 9.59, 22.62], [1.4, 11.53, 22.8], [4.24, 11.53, 22.81], [0.05, 9.46, 23.96], [2.79, 9.47, 23.97], [0.0, 6.56, 24.55], [2.84, 6.57, 24.55], [1.39, 11.0, 25.71], [4.17, 11.02, 25.66], [2.68, 9.7, 25.93], [4.08, 12.94, 25.88], [4.18, 8.38, 26.09], [1.41, 8.39, 26.15], [2.78, 12.73, 27.18], [5.48, 12.59, 27.29], [2.76, 9.96, 27.82], [0.18, 10.04, 28.06], [4.31, 8.05, 29.01], [1.42, 7.98, 29.34], [5.52, 6.66, 29.2], [1.34, 9.99, 29.52], [1.28, 12.0, 29.61], [4.1, 11.94, 29.78], [4.97, 10.31, 32.04], [5.33, 6.84, 31.07], [5.38, 2.29, 52.88], [5.34, 6.16, 52.09], [1.51, 12.26, 51.97], [3.48, 0.29, 51.92], [4.02, 2.1, 51.7], [3.54, 4.07, 51.73], [0.08, 10.62, 51.25], [1.06, 4.06, 51.6], [2.72, 10.68, 51.24], [4.09, 5.91, 50.82], [5.12, 2.15, 50.2], [2.3, 2.16, 50.37], [3.85, 7.64, 50.1], [1.43, 9.13, 50.24], [4.28, 11.42, 49.85], [1.02, 12.84, 50.0], [5.22, 5.1, 49.6], [2.36, 5.33, 49.64], [1.1, 1.44, 49.07], [5.49, 9.87, 48.73], [3.79, 3.35, 48.52], [2.72, 9.91, 48.63], [1.04, 3.29, 48.28], [1.1, 5.43, 48.19], [0.83, 7.27, 48.17], [5.18, 0.95, 47.79], [4.28, 8.32, 47.86], [2.4, 0.97, 47.72], [5.13, 5.14, 46.92], [1.45, 10.8, 46.8], [2.33, 5.1, 46.71], [3.79, 11.84, 46.43], [3.87, 0.6, 46.39], [3.81, 2.78, 46.17], [5.49, 9.33, 46.04], [1.13, 2.71, 45.94], [2.68, 9.28, 45.83], [3.87, 4.77, 45.49], [5.3, 0.75, 45.07], [2.51, 0.71, 44.91], [3.77, 6.5, 44.7], [1.48, 7.65, 44.72], [4.27, 10.25, 44.51], [0.99, 11.41, 44.52], [5.3, 4.1, 44.31], [2.51, 4.05, 44.16], [1.08, 0.03, 43.74], [5.48, 8.63, 43.4], [3.93, 2.09, 43.28], [2.69, 8.58, 43.19], [1.02, 2.03, 43.06], [1.08, 4.2, 42.84], [0.99, 6.07, 42.8], [5.13, 12.81, 42.51], [4.25, 7.12, 42.42], [2.34, 12.78, 42.3], [5.13, 3.89, 41.58], [1.45, 9.55, 41.46], [2.33, 3.85, 41.37], [3.79, 10.59, 41.09], [3.87, 12.47, 41.05], [3.81, 1.53, 40.83], [5.49, 8.08, 40.7], [1.13, 1.46, 40.6], [2.68, 8.04, 40.49], [3.87, 3.52, 40.15], [5.3, 12.62, 39.73], [2.51, 12.57, 39.57], [3.77, 5.25, 39.36], [1.48, 6.41, 39.38], [4.27, 9.0, 39.17], [0.99, 10.16, 39.18], [5.3, 2.85, 38.97], [2.51, 2.8, 38.82], [1.08, 11.89, 38.4], [5.48, 7.38, 38.06], [3.93, 0.84, 37.94], [2.69, 7.33, 37.85], [1.02, 0.78, 37.72], [1.08, 2.95, 37.5], [0.99, 4.83, 37.46], [5.13, 11.57, 37.17], [4.25, 5.87, 37.08], [2.34, 11.53, 36.96], [5.16, 2.59, 36.21], [1.44, 8.41, 36.06], [2.33, 2.56, 36.06], [3.78, 9.37, 35.83], [3.89, 11.21, 35.65], [3.74, 0.27, 35.56], [5.47, 6.94, 35.5], [1.14, 0.15, 35.24], [2.73, 6.85, 35.27], [3.9, 2.14, 34.8], [5.3, 11.38, 34.37], [2.56, 11.28, 34.18], [3.67, 3.84, 33.99], [1.48, 5.15, 34.2], [4.17, 7.66, 33.81], [1.11, 8.98, 33.91], [5.16, 1.4, 33.53], [2.5, 1.44, 33.45], [1.1, 10.66, 32.98], [5.32, 5.94, 33.21], [3.78, 12.44, 32.25], [2.7, 6.11, 32.71], [1.16, 12.61, 32.42], [1.12, 1.73, 32.23], [0.83, 3.52, 32.7], [4.15, 4.69, 31.97], [2.0, 10.13, 31.42], [2.09, 2.26, 30.69]], "relaxed_positions_A": [[5.56, 5.59, 7.6], [0.2, 2.62, 8.03], [4.19, 0.56, 9.25], [1.39, 0.6, 9.3], [5.47, 5.81, 9.43], [1.31, 2.52, 9.49], [1.38, 4.46, 9.63], [4.21, 4.48, 9.59], [0.03, 2.36, 10.81], [2.75, 2.42, 10.87], [5.54, 6.06, 11.42], [2.83, 6.07, 11.46], [1.42, 3.99, 12.6], [4.18, 4.02, 12.6], [2.7, 2.67, 12.8], [4.1, 5.95, 12.79], [4.19, 1.32, 12.96], [1.43, 1.35, 12.99], [2.84, 5.82, 14.14], [0.0, 5.83, 14.15], [2.79, 2.93, 14.72], [0.05, 2.94, 14.73], [4.24, 0.86, 15.89], [1.4, 0.87, 15.89], [5.5, 6.08, 16.07], [1.31, 2.8, 16.07], [1.4, 4.73, 16.25], [4.24, 4.74, 16.26], [0.05, 2.66, 17.41], [2.79, 2.67, 17.42], [0.0, 6.32, 18.0], [2.84, 6.33, 18.0], [1.44, 4.26, 19.16], [4.19, 4.26, 19.17], [2.71, 2.92, 19.35], [4.11, 6.2, 19.35], [4.19, 1.57, 19.52], [1.44, 1.58, 19.53], [2.84, 6.06, 20.69], [0.0, 6.07, 20.7], [2.79, 3.17, 21.27], [0.05, 3.18, 21.28], [4.24, 1.1, 22.44], [1.4, 1.11, 22.45], [5.5, 6.32, 22.62], [1.31, 3.04, 22.62], [1.4, 4.97, 22.8], [4.24, 4.98, 22.81], [0.05, 2.9, 23.96], [2.79, 2.91, 23.97], [0.0, 0.01, 24.55], [2.84, 0.02, 24.55], [1.5, 4.53, 25.63], [4.19, 4.51, 25.72], [2.72, 3.16, 25.89], [4.12, 6.45, 25.9], [4.16, 1.76, 26.1], [1.43, 1.85, 26.02], [2.86, 6.33, 27.25], [0.03, 6.42, 27.24], [2.74, 3.38, 27.86], [0.11, 3.81, 27.68], [4.01, 1.31, 28.72], [1.08, 1.36, 28.47], [5.34, 0.09, 29.1], [1.17, 3.2, 29.09], [1.31, 5.09, 29.61], [4.1, 5.39, 29.38], [5.27, 3.15, 30.25], [5.25, 0.83, 30.91], [5.56, 12.15, 7.6], [0.2, 9.18, 8.03], [4.19, 7.11, 9.25], [1.39, 7.15, 9.3], [5.47, 12.36, 9.43], [1.31, 9.08, 9.49], [1.38, 11.01, 9.63], [4.21, 11.03, 9.59], [0.03, 8.91, 10.81], [2.75, 8.97, 10.87], [5.54, 12.61, 11.42], [2.83, 12.63, 11.46], [1.42, 10.54, 12.6], [4.18, 10.57, 12.6], [2.7, 9.22, 12.8], [4.1, 12.5, 12.79], [4.19, 7.88, 12.96], [1.43, 7.9, 12.99], [2.84, 12.38, 14.14], [0.0, 12.39, 14.15], [2.79, 9.48, 14.72], [0.05, 9.49, 14.73], [4.24, 7.41, 15.89], [1.4, 7.42, 15.89], [5.5, 12.63, 16.07], [1.31, 9.36, 16.07], [1.4, 11.29, 16.25], [4.24, 11.3, 16.26], [0.05, 9.22, 17.41], [2.79, 9.23, 17.42], [0.0, 12.88, 18.0], [2.84, 12.89, 18.0], [1.44, 10.81, 19.16], [4.19, 10.82, 19.17], [2.71, 9.47, 19.35], [4.11, 12.75, 19.35], [4.19, 8.13, 19.52], [1.44, 8.14, 19.53], [2.84, 12.61, 20.69], [0.0, 12.62, 20.7], [2.79, 9.72, 21.27], [0.05, 9.73, 21.28], [4.24, 7.65, 22.44], [1.4, 7.66, 22.45], [5.5, 12.87, 22.62], [1.31, 9.59, 22.62], [1.4, 11.53, 22.8], [4.24, 11.53, 22.81], [0.05, 9.46, 23.96], [2.79, 9.47, 23.97], [0.0, 6.56, 24.55], [2.84, 6.57, 24.55], [1.43, 11.01, 25.73], [4.19, 11.03, 25.64], [2.72, 9.7, 25.93], [4.09, 12.94, 25.88], [4.21, 8.37, 26.08], [1.45, 8.39, 26.16], [2.8, 12.73, 27.19], [5.47, 12.58, 27.3], [2.86, 9.96, 27.79], [0.23, 10.02, 28.03], [4.33, 8.03, 29.05], [1.4, 7.95, 29.31], [5.52, 6.62, 29.2], [1.23, 9.96, 29.58], [1.24, 11.98, 29.59], [4.11, 11.93, 29.79], [4.93, 10.27, 32.09], [5.37, 6.78, 31.07], [5.41, 2.27, 52.86], [5.37, 6.14, 52.07], [1.54, 12.24, 51.96], [3.5, 0.27, 51.91], [4.05, 2.08, 51.69], [3.56, 4.05, 51.71], [0.1, 10.6, 51.24], [1.09, 4.04, 51.59], [2.75, 10.66, 51.22], [4.12, 5.89, 50.8], [5.15, 2.13, 50.19], [2.33, 2.14, 50.36], [3.88, 7.62, 50.08], [1.46, 9.11, 50.23], [4.31, 11.4, 49.84], [1.05, 12.83, 49.99], [5.25, 5.08, 49.58], [2.39, 5.31, 49.62], [1.13, 1.42, 49.06], [5.52, 9.86, 48.72], [3.82, 3.33, 48.51], [2.75, 9.89, 48.61], [1.07, 3.27, 48.27], [1.13, 5.41, 48.18], [0.86, 7.26, 48.16], [5.21, 0.93, 47.78], [4.31, 8.3, 47.85], [2.43, 0.95, 47.71], [5.16, 5.12, 46.91], [1.48, 10.78, 46.79], [2.36, 5.08, 46.7], [3.82, 11.82, 46.41], [3.9, 0.59, 46.37], [3.84, 2.76, 46.16], [5.51, 9.31, 46.03], [1.16, 2.69, 45.93], [2.71, 9.27, 45.82], [3.9, 4.75, 45.48], [5.33, 0.73, 45.05], [2.54, 0.69, 44.9], [3.8, 6.48, 44.69], [1.51, 7.64, 44.71], [4.3, 10.23, 44.5], [1.02, 11.39, 44.5], [5.33, 4.08, 44.3], [2.54, 4.03, 44.14], [1.11, 0.01, 43.72], [5.51, 8.61, 43.38], [3.95, 2.07, 43.26], [2.71, 8.56, 43.17], [1.05, 2.01, 43.04], [1.11, 4.18, 42.82], [1.02, 6.05, 42.79], [5.16, 12.8, 42.5], [4.28, 7.1, 42.41], [2.37, 12.76, 42.29], [5.16, 3.87, 41.57], [1.48, 9.53, 41.45], [2.36, 3.83, 41.36], [3.82, 10.57, 41.07], [3.9, 12.45, 41.03], [3.84, 1.51, 40.82], [5.51, 8.07, 40.69], [1.16, 1.44, 40.59], [2.71, 8.02, 40.48], [3.9, 3.5, 40.14], [5.33, 12.6, 39.71], [2.54, 12.55, 39.56], [3.8, 5.23, 39.35], [1.51, 6.39, 39.37], [4.3, 8.98, 39.16], [1.02, 10.14, 39.16], [5.33, 2.83, 38.96], [2.54, 2.78, 38.8], [1.11, 11.87, 38.38], [5.51, 7.36, 38.04], [3.95, 0.83, 37.92], [2.71, 7.32, 37.83], [1.05, 0.76, 37.7], [1.11, 2.93, 37.48], [1.02, 4.81, 37.45], [5.16, 11.55, 37.16], [4.28, 5.85, 37.07], [2.37, 11.51, 36.95], [5.21, 2.58, 36.14], [1.47, 8.33, 36.14], [2.37, 2.53, 36.02], [3.83, 9.35, 35.8], [3.9, 11.19, 35.69], [3.79, 0.24, 35.51], [5.53, 6.92, 35.46], [1.14, 0.16, 35.26], [2.77, 6.82, 35.26], [3.9, 2.13, 34.79], [5.34, 11.37, 34.36], [2.59, 11.24, 34.15], [3.66, 3.79, 33.93], [1.45, 5.15, 34.19], [4.18, 7.65, 33.82], [1.15, 8.95, 33.92], [5.19, 1.38, 33.48], [2.52, 1.38, 33.41], [1.08, 10.63, 33.04], [5.26, 5.88, 33.22], [3.83, 12.46, 32.29], [2.64, 6.11, 32.69], [1.19, 12.54, 32.35], [1.13, 1.75, 32.22], [0.89, 3.53, 32.69], [4.07, 4.7, 31.94], [1.9, 10.06, 31.35], [2.07, 2.28, 30.65]], "largest_force_eV_per_A": 0.079}, "notes_on_the_results": {"warnings": ["Alone, the slab of PdF₄ has states deep in its gap, as a face that isn't fully reconstructed does. Its bare levels, the dipole and the work may therefore be far from a real surface's, and so may the line-up where the crystals hardly bond.", "SrBi₂Ta₂O₉'s bare levels, and so the dipole, are those of its partly filled plane, and may be far from a real surface's. So may the line-up, where the crystals hardly bond.", "The joined cell has next to no gap in r²SCAN, so the offsets depend on how the states there are filled.", "The joined cell has rearranged, moving an atom of F in PdF₄ by 1.8 Å, and another search could end elsewhere.", "The crystals have begun to react or mix, and the values include that. These atoms have lost at least half of their shortest bonds to their own crystal, and are bonded to the other: 1 F of PdF₄ (from Pd to Ta).", "The calculated cell of PdF₄ differs in shape from its measured one by over 5%, so the fit and the strains may not be the real crystal's.", "Alone, the slab of SrBi₂Ta₂O₉ has rearranged, moving an atom of O by 2.8 Å. Its bare levels are that slab's, and the work is measured against it.", "The joined cell is the search's own, and wasn't started again from the lower bare film, so it may not be the lowest. A lower one would have a higher work, and could have another line-up and dipole.", "The comparison with measurements had each search's own bare slabs and joined cell, so it doesn't test a work that is found this way.", "The comparison with measurements had no search of the whole zone, and took every spin–orbit shift from r²SCAN, so it doesn't test how the edges of SrBi₂Ta₂O₉ are found here."]}, "run_times": ["structure search with the learned potential PET-MAD and D3 (252 atoms): 3,028 s on 16 vCPUs (AMD EPYC).", "r²SCAN+rVV10 potentials and edges of a bulk crystal in our DFT code, 2 runs (10 to 28 atoms): 9 to 16 s each on 16 vCPUs (AMD EPYC).", "HSE06 band edges of a bulk crystal in our DFT code (10 atoms): 19 s on 16 vCPUs (Intel Xeon).", "HSE06 band edges of a bulk crystal in our DFT code (28 atoms): 33 s on 60 vCPUs (AMD EPYC).", "r²SCAN+rVV10 relaxation of a slab in our DFT code, 8 runs (112 to 252 atoms): 116 to 3,945 s each on 16 vCPUs (AMD EPYC).", "r²SCAN+rVV10 single point of a slab in our DFT code, 7 runs (112 to 252 atoms): 71 to 657 s each on 16 vCPUs (AMD EPYC, Intel Xeon).", "r²SCAN+rVV10 relaxation of the film that starts from the table's slab in our DFT code (112 atoms): 479 s on 16 vCPUs (Intel Xeon).", "r²SCAN+rVV10 single point of the film that starts from the table's slab in our DFT code (112 atoms): 74 s on 16 vCPUs (Intel Xeon).", "HSE06 band edges of PdF₄, at listed points and over the zone, in our DFT code (10 atoms): 19 s on 16 vCPUs (Intel Xeon).", "HSE06 band edges of SrBi₂Ta₂O₉, at listed points and over the zone, in our DFT code (28 atoms): 77 s on 16 vCPUs (AMD EPYC).", "HSE06 band edges of SrBi₂Ta₂O₉ over the zone, without and with spin–orbit coupling, each started from r²SCAN, in our DFT code (28 atoms): 733 s on 16 vCPUs (Intel Xeon)."]}